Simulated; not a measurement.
{"reaction": "[Cu(NO₃)₂(H₂O)₂]⁻ + NO₃⁻ ⇌ [Cu(NO₃)₃(H₂O)]²⁻ + H₂O", "what": "Binding of NO₃⁻, to give Cu(I) with 3 × nitrate, at a net charge of −2", "ligand": {"name": "nitrate", "as_a_neutral_molecule": "HNO₃", "SMILES_without_its_movable_protons,_and_with_its_donors_numbered": "[O-:1][N+]([O-:2])=[O:3]"}, "about": "An equilibrium in water at 25 °C and infinite dilution, of the sort that decides what wet etches, cleans and polishes dissolve and keep in solution. A complex here has one central atom, and is given in its lowest form found, with whatever number of bound waters that has. Ions and ligands are crossed to fill series, so many of these species would really precipitate, polymerise or react further, or form too slowly to be seen, and none of that is considered.", "series": ["Binding of NO₃⁻, to give M(I) with 3 × nitrate, at a net charge of −2", "Binding of L, with a charge of −1, to give Cu(I) with 3 × L, at a net charge of −2", "Binding of NO₃⁻, to give Cu(I) with n × nitrate, at a net charge of +1 − n"], "method": {"solvent": "There are two models of the water, both inside a continuum. The fuller one gives each solute 12 explicit outer waters, beyond any that are bound to its centre. The other has no outer waters. The continuum has no hydrogen bonds, and hydrates small or highly charged ions too weakly, so without outer waters a reaction that neutralises charge is often too favourable by many powers of ten.", "structures": "The learned potential OrbMol-v2, with a cheap continuum and corrections from DFT, searched the number of bound waters, the donors, the protons' places, the shape and the conformation. The lowest forms were then relaxed in B3LYP-D4 by PySCF, in C-PCM water with SMD's radii, with def2-SVP on H to F, def2-TZVP on heavier atoms (less the main groups' f functions), and diffuse functions on N, chalcogens and halogens. They were ranked by their free energy in ωB97M-V, the main method, less 8 kJ/mol for each bound water, which is our estimate of its gain from outer waters. The lowest was given outer waters, as were any close second and any likely form with one or two more bound waters, which may last only among outer ones. The lowest of those was then taken, by that method and the potential's vibrations, or by DFT's own where those were in doubt. It's used in every method. The model with no outer waters uses the form from which that cluster was begun, which needn't be its own lowest. Except under its clusters, a species is described below as it is with no outer waters.", "outer_waters": "The learned potential searched about 250 arrangements of the outer waters on that form, and B3LYP-D4 relaxed the whole of the likeliest cluster in which the solute keeps its protons and ligands. Its vibrations are from one-sided differences of DFT's forces, less the potential's estimate of their anharmonic error. A solute X has the chemical potential of X(H₂O)₁₂, less that of (H₂O)₁₂ at a twelfth of the liquid's concentration. One minimum so stands for the liquid's many arrangements. Bound waters may come off as it relaxes, which leaves more than 12 outer ones, and those further ones are subtracted at water's own chemical potential. The solute's conformation isn't searched again among the waters, so it may keep an inner hydrogen bond that they would really open. A free ligand, or an ion with only water's ligands, usually has the mean of two or three independent searches. Any CCSD(T) value with outer waters is ωB97M-V's, plus what CCSD(T) changes in the reaction without them, in which each proton is for this counted as H₃O⁺ less H₂O. There is none if a species has another form among the waters.", "free_energies": "All methods share the terms for nuclear motion: a rigid rotor with B3LYP-D4's unscaled harmonic vibrations, from differences of its forces, with Grimme's free-rotor entropy for modes under about 100 cm⁻¹. Small imaginary wavenumbers, which waters' nearly free turns often give, count as real. The terms include the spin's multiplicity and the symmetry number, which for a complex and its clusters is that of its donors on the nearest ideal polyhedron, halved if it's chiral and its ligand isn't. A linear complex has the whole molecule's, if that is larger. Other forms, conformers and orbital degeneracy aren't counted. Solutes are at 1 mol/L, and water is the pure liquid.", "energies": "Final energies are single points by PySCF, in the def2-TZVPD basis with density fitting, in SMD's continuum of water at 25 °C, with SMD18's radii for Br and I and at least 2 Å for each metal. Elements past Kr have def2's scalar-relativistic core potentials, and there is no other relativity, no spin–orbit coupling and no counterpoise correction. The second continuum is C-PCM, with 1.2 times the van der Waals radii (1.32 Å for H, and at least 2.4 Å for metals) and no surface tensions. The values in a vacuum are on the same structures. There most ions with two or more negative charges don't bind their last electrons, which only the basis holds in. CCSD(T) is a composite estimate of its basis limit in a vacuum, with ωB97M-V's solvation energy added: Hartree–Fock in quadruple zeta, MP2's correlation extrapolated from triple and quadruple zeta (both by PySCF), and Psi4's DLPNO-CCSD(T) less its local MP2 in triple zeta, with its normal cut-offs, but for a tight one on pairs and looser ones on triples. The bases are jun-cc-pV(n+d)Z for H, B to F and Al to Cl, cc-pwCVnZ for the d block, and aug-cc-pwCVnZ less its highest diffuse shell for the heavier p block, with core potentials from Cu on. The d block's outer cores and the heavier p block's d shells are correlated, and other cores are frozen. On 14 small reactions of ours, the local approximation was 0.014 eV (0.6% of their mean size) from canonical CCSD(T) on average, and at most 0.04 eV (3%), and bound every complex a little too weakly.", "water": "With outer waters, a water molecule's chemical potential is the step from (H₂O)₁₂ to (H₂O)₁₃, by the means of about 16 searches of each. Without them, it's that of one molecule in the continuum, at 55.34 mol/L.", "properties": "Charges, spins and Wiberg's bond orders are of ωB97M-V's orbitals in SMD, in intrinsic atomic orbitals that are built on the free atoms' Hartree–Fock orbitals. The frontier levels are that calculation's too, where the lowest empty one is often a diffuse state, and the dipole is about the centre of mass.", "tests": "Of 464 species that were searched again with twice the starts, 13 came out over 14 kJ/mol lower with outer waters, which is 2.5 powers of ten in a constant, and 13 as much higher. The largest fall was 25 kJ/mol. Of 925 searches of outer waters on ions that had several, 1 ended over 25 kJ/mol above their middle one, or the lower of two. Such a stray is left out, but wouldn't be noticed in a complex with a ligand, which nearly always has only one. In 189 reactions with no outer waters, ωB97M-V/def2-QZVPPD was 2.9 kJ/mol from the main method on average (4.2% of their free energies' mean size). In 189 reactions with no outer waters, ωB97M-V by Psi4 was 0.9 kJ/mol from the main method on average (1.3% of their free energies' mean size).", "runs": "The runs below include those on rival forms, whose warnings needn't apply to the forms that are used."}, "results": [{"model": "with 12 outer waters", "equation": "[Cu(NO₃)₂(H₂O)₂]⁻ + NO₃⁻ ⇌ [Cu(NO₃)₃(H₂O)]²⁻ + H₂O", "known_error": "Against 553 binding constants that were measured, or follow from measured constants, ωB97M-V's values with 12 outer waters were 2.5 powers of ten off on average (50% of their mean size), with a mean error of +1.8. The other methods' average misses were: PBE0-D3(BJ) 3.3, r²SCAN-D4 2.9, CCSD(T) 2.5 (on 131). Between like-charged cases that differ only in the ion or the ligand, the 2741 changes were off by 67% of their measured mean size, and 92% of the 1754 of a power of ten or more had the right sign. Within one oxidation state, the 2708 changes were off by 67% of their measured mean size, and 92% of the 1736 of a power of ten or more had the right sign. The check of ωB97M-V, whose marks were 2 powers of ten, 50% and 85%, was missed. For the 270 with a ligand that we class, like this one, as binding by one donor, the mean error was +0.3, with a standard deviation of 1.9. For the 12 with this case's charges, the mean error was −0.8, with a standard deviation of 2.0. For the 5 with this ion, the mean error was −1.1, with a standard deviation of 1.3. For the 27 with this ligand, the mean error was +0.6, with a standard deviation of 1.5.", "scatter": "Independent searches of one solute's outer waters scatter by about 6 kJ/mol, which here is a standard deviation of about 1.5 in the value.", "log₁₀ K of binding": {"ωB97M-V": -0.8, "PBE0-D3(BJ)": -0.4, "r²SCAN-D4": 0.8}, "agreement": "The 3 methods differ in sign, and span 1.6. They share the structures and the model of the water, whose errors aren't in that spread."}, {"model": "with no outer waters", "equation": "[Cu(NO₃)₂(H₂O)₂]⁻ + NO₃⁻ ⇌ [Cu(NO₃)₃]²⁻ + 2 H₂O", "known_error": "Against 553 binding constants that were measured, or follow from measured constants, ωB97M-V's values with no outer waters were 9.3 powers of ten off on average (185% of their mean size), with a mean error of +9.3. The other methods' average misses were: PBE0-D3(BJ) 10.0, r²SCAN-D4 10.1, LC-ωPBE-D3(BJ) 10.4, CCSD(T) 9.1 (on 188). Between like-charged cases that differ only in the ion or the ligand, the 2741 changes were off by 121% of their measured mean size, and 93% of the 1754 of a power of ten or more had the right sign. Within one oxidation state, the 2708 changes were off by 120% of their measured mean size, and 93% of the 1736 of a power of ten or more had the right sign. The check of ωB97M-V, whose marks were 2 powers of ten, 50% and 85%, was missed. For the 270 with a ligand that we class, like this one, as binding by one donor, the mean error was +6.9, with a standard deviation of 5.1. For the 12 with this case's charges, the mean error was +3.5, with a standard deviation of 5.4. For the 5 with this ion, the mean error was +1.9, with a standard deviation of 2.8. For the 27 with this ligand, the mean error was +2.0, with a standard deviation of 1.7.", "log₁₀ K of binding": {"ωB97M-V": 0.5, "PBE0-D3(BJ)": -0.1, "r²SCAN-D4": 1.0, "LC-ωPBE-D3(BJ)": 0.9, "CCSD(T)": 1.5}, "agreement": "The 5 methods differ in sign, and span 1.6. They share the structures and the model of the water, whose errors aren't in that spread.", "in_another_continuum": {"ωB97M-V in C-PCM": 0.3}}], "free_energy's_parts_kJ_per_mol": {"ωB97M-V energy in a vacuum": 253.8, "ωB97M-V SMD solvation": -238.8, "B3LYP-D4 nuclear motion, with spin and symmetry": -18.0, "total with no outer waters": -3.0, "ωB97M-V change to the model with outer waters": 7.7, "total with 12 outer waters": 4.7}, "species": [{"species": "[Cu(NO₃)₂(H₂O)₂]⁻", "spin": "singlet", "coordination_number": 4, "shape": "tetrahedral", "bonds_to_the_centre": [{"donor": "O of NO₃", "B3LYP-D4_lengths_Å": [2.113, 2.114], "ωB97M-V_bond_orders": [0.12, 0.12]}, {"donor": "H₂O", "B3LYP-D4_lengths_Å": [2.145, 2.145], "ωB97M-V_bond_orders": [0.1, 0.1]}], "ωB97M-V_charges_e": {"Cu": 0.75, "NO₃, on average": -0.87, "H₂O, on average": 0.0}, "most_positive_proton": {"on": "O", "ωB97M-V_charge_e": 0.422, "B3LYP-D4_bond_length_Å": 0.97}, "ωB97M-V_levels_eV": {"highest filled": -8.365, "lowest empty": 0.667}, "ωB97M-V_dipole_D": 5.06, "ωB97M-V_SMD_solvation_energy_kJ_per_mol": -214.5, "CCSD_T1_diagnostic": 0.0174, "B3LYP-D4_zero_point_energy_kJ_per_mol": 208.3, "symmetry_number": 2, "searched": {"relaxations by the learned potential": 792, "constitutions ranked by DFT": 22, "forms that DFT began to relax": 14}, "other_forms": [{"form": "[Cu(NO₃)₂(H₂O)]⁻", "spin": "singlet", "shape": "T-shaped", "donors": {"O of NO₃": 2, "H₂O": 1}, "free_energy_above_it_with_no_outer_waters_kJ_per_mol": {"ωB97M-V": -6.3, "PBE0-D3(BJ)": -6.4, "r²SCAN-D4": -3.8, "LC-ωPBE-D3(BJ)": -10.5}}, {"form": "[Cu(NO₃)₂]⁻", "spin": "singlet", "shape": "linear", "donors": {"O of NO₃": 2}, "free_energy_above_it_with_no_outer_waters_kJ_per_mol": {"ωB97M-V": -13.1, "PBE0-D3(BJ)": -13.1, "r²SCAN-D4": -8.6, "LC-ωPBE-D3(BJ)": -20.4}}], "forms_compared_with_outer_waters": {"about": "Each is from its own search, and as DFT left it. Their free energies are by ωB97M-V and the learned potential's vibrations, and are unsure by about 10 kJ/mol. ", "forms": [{"form": "[Cu(NO₃)₂(H₂O)₂]⁻", "spin": "singlet", "shape": "tetrahedral", "donors": {"O of NO₃": 2, "H₂O": 2}, "free_energy_kJ_per_mol": 0}, {"form": "[Cu(NO₃)₂(H₂O)]⁻", "spin": "singlet", "shape": "trigonal planar", "donors": {"O of NO₃": 2, "H₂O": 1}, "free_energy_kJ_per_mol": 8}]}, "its_clusters_with_outer_waters": [{"hydrogen_bonds_given_to_the_outer_waters": 2, "hydrogen_bonds_taken_from_them": 9, "ωB97M-V_charge_on_them_e": -0.22, "B3LYP-D4_bonds_to_the_centre_Å": {"O of NO₃": [2.153, 2.313], "H₂O": [2.072, 2.073]}, "ωB97M-V_chemical_potential_less_that_with_no_outer_waters_kJ_per_mol": -3.0}]}, {"species": "NO₃⁻", "spin": "singlet", "ωB97M-V_most_negative_donor's_charge_e": -0.6, "ωB97M-V_levels_eV": {"highest filled": -9.76, "lowest empty": 1.329}, "ωB97M-V_dipole_D": 0.0, "ωB97M-V_SMD_solvation_energy_kJ_per_mol": -255.6, "CCSD_T1_diagnostic": 0.0188, "B3LYP-D4_zero_point_energy_kJ_per_mol": 36.6, "symmetry_number": 6, "searched": {"relaxations by the learned potential": 132, "constitutions ranked by DFT": 1, "forms that DFT began to relax": 1}, "its_clusters_with_outer_waters": [{"hydrogen_bonds_given_to_the_outer_waters": 0, "hydrogen_bonds_taken_from_them": 5, "ωB97M-V_charge_on_them_e": -0.22, "ωB97M-V_chemical_potential_less_that_with_no_outer_waters_kJ_per_mol": 8.0}, {"hydrogen_bonds_given_to_the_outer_waters": 0, "hydrogen_bonds_taken_from_them": 5, "ωB97M-V_charge_on_them_e": -0.22, "ωB97M-V_chemical_potential_less_that_with_no_outer_waters_kJ_per_mol": 6.3}, {"hydrogen_bonds_given_to_the_outer_waters": 0, "hydrogen_bonds_taken_from_them": 6, "ωB97M-V_charge_on_them_e": -0.24, "ωB97M-V_chemical_potential_less_that_with_no_outer_waters_kJ_per_mol": 8.5}]}, {"species": "[Cu(NO₃)₃]²⁻", "spin": "singlet", "coordination_number": 3, "shape": "distorted trigonal planar", "bonds_to_the_centre": [{"donor": "O of NO₃", "B3LYP-D4_lengths_Å": [2.001, 2.003, 2.191], "ωB97M-V_bond_orders": [0.16, 0.16, 0.09]}], "ωB97M-V_charges_e": {"Cu": 0.73, "NO₃, on average": -0.91}, "ωB97M-V_levels_eV": {"highest filled": -8.357, "lowest empty": 0.821}, "ωB97M-V_dipole_D": 2.88, "ωB97M-V_SMD_solvation_energy_kJ_per_mol": -647.3, "CCSD_T1_diagnostic": 0.0196, "B3LYP-D4_zero_point_energy_kJ_per_mol": 118.9, "symmetry_number": 6, "searched": {"relaxations by the learned potential": 308, "constitutions ranked by DFT": 8, "forms that DFT began to relax": 9}, "other_forms": [{"form": "[Cu(NO₃)₃(H₂O)]²⁻", "spin": "singlet", "shape": "tetrahedral", "donors": {"O of NO₃": 3, "H₂O": 1}, "free_energy_above_it_with_no_outer_waters_kJ_per_mol": {"ωB97M-V": 7.1, "PBE0-D3(BJ)": 5.0, "r²SCAN-D4": 4.6, "LC-ωPBE-D3(BJ)": 10.7}}], "B3LYP-D4_harmonic_wavenumbers_cm⁻¹": "11 15 20 24 36 41 44 77 80 101 108 112 177 219 297 725 729 731 743 756 758 818 819 828 1089 1091 1102 1324 1332 1346 1425 1448 1450", "B3LYP-D4_atoms_Å": "Cu 0.000 0.000 0.000; O 1.374 2.441 0.533; N 2.259 1.659 0.146; O 1.944 0.454 -0.137; O 3.442 2.009 0.026; O -1.070 0.924 -1.674; N -1.033 0.091 -2.627; O -0.447 -0.998 -2.452; O -1.574 0.368 -3.710; O -2.072 0.837 1.771; N -2.163 -0.402 1.744; O -1.321 -1.073 1.056; O -3.044 -1.012 2.367", "its_clusters_with_outer_waters": [{"its_form_in_this_cluster": {"form": "[Cu(NO₃)₃(H₂O)]²⁻", "spin": "singlet", "shape": "tetrahedral", "donors": {"O of NO₃": 3, "H₂O": 1}}, "hydrogen_bonds_given_to_the_outer_waters": 2, "hydrogen_bonds_taken_from_them": 8, "ωB97M-V_charge_on_them_e": -0.25, "B3LYP-D4_bonds_to_the_centre_Å": {"O of NO₃": [2.04, 2.092, 2.271], "H₂O": [2.127]}, "ωB97M-V_chemical_potential_less_that_with_no_outer_waters_kJ_per_mol": -5.8}], "the_first_cluster's_B3LYP-D4_atoms_Å": "Cu 0.000 0.000 0.000; O 0.209 2.737 -1.294; N 1.358 2.279 -1.184; O 1.556 1.197 -0.553; O 2.342 2.865 -1.678; O -0.130 -0.812 -2.117; N -1.128 -1.111 -2.803; O -1.955 -1.956 -2.390; O -1.299 -0.570 -3.922; O -2.656 1.190 -1.120; N -2.869 0.698 -0.008; O -1.913 0.384 0.754; O -4.043 0.484 0.393; O -5.428 -3.453 -0.362; H -5.253 -2.922 -1.180; H -6.381 -3.371 -0.208; O -3.794 -2.191 1.441; H -3.918 -1.256 1.184; H -4.444 -2.684 0.881; O 1.884 5.014 -3.438; H 1.380 5.703 -2.979; H 1.997 4.301 -2.771; O -1.353 2.256 -3.742; H -1.220 1.293 -3.863; H -0.927 2.446 -2.885; O -4.809 -1.940 -2.587; H -3.836 -1.888 -2.499; H -5.134 -1.034 -2.351; O -5.659 0.593 -1.958; H -5.135 1.117 -2.610; H -5.164 0.672 -1.117; O 0.294 3.799 -5.425; H -0.301 3.230 -4.890; H 0.854 4.249 -4.755; O -3.872 -0.733 -5.110; H -4.385 -1.242 -4.451; H -2.957 -0.778 -4.760; O -4.213 1.836 -4.013; H -4.127 0.977 -4.486; H -3.286 2.082 -3.808; O -1.623 -1.783 3.295; H -2.395 -1.992 2.730; H -1.843 -0.932 3.702; O -1.615 -3.305 0.023; H -1.678 -2.860 -0.848; H -2.360 -2.919 0.538; O 0.243 -1.734 1.207; H -0.316 -2.398 0.724; H -0.277 -1.613 2.036"}], "run_times": ["a search by a learned potential (OrbMol-v2, with a cheap continuum), with single points by B3LYP-D4 in C-PCM water in PySCF (15 atoms): 173 s on 16 vCPUs (AMD EPYC).", "relaxation of the likeliest forms by B3LYP-D4 in C-PCM water, in PySCF, 4 runs (12 to 19 atoms): 78 to 776 s each on 8 vCPUs (AMD EPYC, Intel Xeon).", "a search by a learned potential (OrbMol-v2, with a cheap continuum), with single points and forces by B3LYP-D4 in C-PCM water in PySCF, 3 runs (15 to 19 atoms): 203 to 589 s each on 16 vCPUs (AMD EPYC).", "a search by a learned potential (OrbMol-v2, with a cheap continuum), with single points by B3LYP-D4 in C-PCM water in PySCF, 2 runs (3 to 4 atoms): 18 to 36 s each on 8 vCPUs (AMD EPYC).", "relaxation of the likeliest forms by B3LYP-D4 in C-PCM water, in PySCF, 2 runs (3 to 4 atoms): 17 to 21 s each on 4 vCPUs (AMD EPYC).", "vibrations by B3LYP-D4 in C-PCM water, in PySCF, 3 runs (3 to 9 atoms): 5 to 214 s each on 4 vCPUs (AMD EPYC, Intel Xeon).", "def2-TZVPD single points in PySCF, in four functionals in SMD water, and in ωB97M-V also in C-PCM and a vacuum, 11 runs (3 to 16 atoms): 11 to 1,096 s each on 4 vCPUs (AMD EPYC, Intel Xeon).", "vibrations by B3LYP-D4 in C-PCM water, in PySCF, 4 runs (12 to 16 atoms): 148 to 411 s each on 16 vCPUs (AMD EPYC).", "a search of outer waters by a learned potential (OrbMol-v2, with a cheap continuum), 7 runs (40 to 52 atoms): 620 to 1,164 s each on 32 vCPUs (AMD EPYC, Intel Xeon).", "relaxation with outer waters by B3LYP-D4 in C-PCM water, in PySCF, 7 runs (40 to 52 atoms): 320 to 1,392 s each on 16 vCPUs (AMD EPYC, Intel Xeon).", "def2-TZVPD single points in PySCF, in three functionals in SMD water, 3 runs (49 to 52 atoms): 865 to 2,039 s each on 32 vCPUs (AMD EPYC, Intel Xeon).", "def2-TZVPD single points in PySCF, in three functionals in SMD water (45 atoms): 1,449 s on 16 vCPUs (Intel Xeon).", "vibrations with outer waters by B3LYP-D4 in C-PCM water, in PySCF, 7 runs (40 to 51 atoms): 1,091 to 2,582 s each on 32 vCPUs (AMD EPYC, Intel Xeon).", "def2-TZVPD single points in PySCF, in three functionals in SMD water, 3 runs (40 atoms): 1,095 to 1,129 s each on 8 vCPUs (Intel Xeon)."]}